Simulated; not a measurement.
{"formula": "K3Mo10O30", "space_group": "C2/m", "property": "relaxed structure and ground state", "method": {"name": "r²SCAN", "program": "VASP 6.6.1", "in_general": "The crystal is relaxed with density functional theory in VASP, a plane-wave PAW code, using r²SCAN, a meta-GGA functional, with spin. DFT starts from a learned potential's guess (PET-MAD or PET-OMat) where that lies near the starting structure, and from the starting structure too where the guess goes far. A few collinear magnetic orders are tried wherever a moment survives, and the relaxation keeps the starting symmetry unless such an order lowers it. All this is at 0 K, for perfectly ordered crystals, without zero-point energy, spin–orbit coupling, a Hubbard U or long-range dispersion forces. VASP gives the energies, forces and stresses, and our own optimiser moves the atoms and the cell, with the stress corrected for the finite cutoff."}, "structure": {"cell": {"a": 18.465, "b": 7.533, "c": 10.001, "beta": 118.6}, "sites": [["K", "2a", 0, 0, 0], ["K", "4i", 0.3147, 0, 0.778], ["Mo", "4i", 0.2744, 0, 0.3268], ["Mo", "8j", 0.0789, 0.2449, 0.4559], ["Mo", "8j", 0.1382, 0.2506, 0.8466], ["O", "4e", 0.25, 0.25, 0], ["O", "4i", 0.0797, 0, 0.4884], ["O", "4i", 0.142, 0, 0.8303], ["O", "4i", 0.1818, 0, 0.1649], ["O", "4i", 0.2515, 0, 0.4733], ["O", "4i", 0.3446, 0, 0.1886], ["O", "4i", 0.4134, 0, 0.5094], ["O", "8j", 0.0378, 0.2532, 0.6469], ["O", "8j", 0.0894, 0.28, 0.9508], ["O", "8j", 0.0998, 0.2454, 0.3089], ["O", "8j", 0.1847, 0.2583, 0.6592]], "relaxed_in": "r²SCAN", "starting_structure": "a measured one from the Crystallography Open Database", "before_relaxation": {"space_group": "C2/m", "cell": {"a": 18.255, "b": 7.564, "c": 9.894, "beta": 117.6}, "sites": [["K", "2a", 0, 0, 0], ["K", "4i", 0.3118, 0, 0.7803], ["Mo", "4i", 0.2741, 0, 0.3264], ["Mo", "8j", 0.0795, 0.2446, 0.4572], ["Mo", "8j", 0.1385, 0.2501, 0.8463], ["O", "4e", 0.25, 0.25, 0], ["O", "4i", 0.0801, 0, 0.4891], ["O", "4i", 0.1412, 0, 0.8305], ["O", "4i", 0.1809, 0, 0.1633], ["O", "4i", 0.2502, 0, 0.474], ["O", "4i", 0.3437, 0, 0.187], ["O", "4i", 0.4109, 0, 0.5067], ["O", "8j", 0.0379, 0.254, 0.6459], ["O", "8j", 0.0884, 0.2821, 0.9508], ["O", "8j", 0.1014, 0.2444, 0.3085], ["O", "8j", 0.1853, 0.2578, 0.661]]}}, "values": {"volume_Å3_per_atom": 14.2, "density_g_per_cm3": 4.23, "formation_energy_eV_per_atom": -2.172, "cohesive_energy_eV_per_atom": 5.49, "band_gap_eV": 0.0, "magnetic_order": "none"}, "measured": ["Measured at an unlisted temperature: a = 18.255 Å, b = 7.564 Å, c = 9.894 Å and β = 117.60° (Zeitschrift für Kristallographie 149, 127, 1979; COD 8103530). The relaxed volume is 0.9% larger. In the measured cell, the relaxed fractional coordinates put every atom within 0.07 Å of its measured place."], "notes_on_the_results": {"notes": ["Relaxed K₃Mo₁₀O₃₀: space group C2/m, 43 atoms in the primitive cell, 14.20 Å³ per atom, 4.23 g/cm³", "Neighbours: K1 has 10 O (4 at 2.86, 2 at 2.95 and 4 at 3.30 Å) [2 more O at 3.74 Å]. K2 has 7 O (1 at 2.69, 4 at 2.87 and 2 at 2.94 Å) [3 more O at 3.47 to 3.53 Å]. Mo1 has 6 O (2 at 1.70 to 1.71, 2 at 1.95 and 2 at 2.30 to 2.33 Å, the nearest two 106° apart) [MoO₆ octahedron, uneven bonds, angles 73 to 106°]. Mo2 has 6 O (5 at 1.69 to 2.04 and 1 at 2.37 Å) [MoO₆ octahedron, uneven bonds, angles 73 to 111°]. Mo3 has 6 O (1 at 1.69, 4 at 1.89 to 1.97 and 1 at 2.41 Å) [MoO₆ octahedron, uneven bonds, angles 72 to 104°]. O1, O2 and O3 have 2 Mo at 1.87 to 1.90 Å (160 to 180° apart). O4 and O5 have 1 Mo at 1.70 to 1.71 Å and 1 K at 2.69 to 2.95 Å. O6, O7 and O8 have 3 Mo (2 at 1.89 to 1.97 and 1 at 2.30 to 2.37 Å, the nearest two 146 to 162° apart). O9 has 1 Mo at 1.69 Å and 2 K at 2.86 and 2.94 Å. O10 has 1 Mo at 1.69 Å and 2 K at 2.87 and 3.30 Å. O11 has 3 Mo (1 at 1.95, 1 at 2.04 and 1 at 2.41 Å, the nearest two 106° apart) and 1 K at 2.87 Å. The shortest Mo–Mo distance is 3.18 Å and K–Mo 3.91 Å.", "Formation energy: −2.172 eV per atom, from bcc K (space group Im-3m), bcc Mo (space group Im-3m) and O₂ molecules.", "Magnetism: no moments. No lower state came from starting with parallel or opposed spins.", "Band gap (r²SCAN): none, so it is a metal. Its Fermi level lies about 1.2 eV above a gap of about 1.0 eV, with 3 electrons between them for every 43 atoms. The density of states at the Fermi level, averaged over about 0.1 eV, is 0.08 per eV per atom."]}, "run_times": {"this_calculation": ["The learned potential PET-MAD, first guess at the structure, which DFT may not use (43 atoms): 21 s on 4 vCPUs (AMD EPYC).", "VASP, r²SCAN single point, 10 runs (43 atoms): from 6.2 min (30 k-points, light settings) to 34 min (100 k-points) on 16 vCPUs (AMD EPYC), summing to 3.8 h.", "The learned potential PET-OMat, finite-difference Hessian to precondition DFT's relaxation (43 atoms): 19 s on 4 vCPUs (AMD EPYC).", "VASP, r²SCAN relaxation (43 atoms, 36 k-points, 5 steps): 33 min on 32 vCPUs (AMD EPYC).", "VASP, r²SCAN single point with band energies (43 atoms, 100 k-points, bands at 79 k-points): 43 min on 32 vCPUs (AMD EPYC).", "Together these used 100 vCPU-hours."]}}